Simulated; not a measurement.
{"formula": "Mo2P", "space_group": "P2_1/m", "property": "optical response and colour of a metal", "method": {"name": "r²SCAN", "program": "dft", "known_error": "In our tests on 21 metals, its reflectance near 633 nm missed the measured one by 4 percentage points in the median, but by 19 to 28 in copper, TiN and AuAl₂, and in an earlier test by 38 in VN."}, "notes": ["The spectrum is that of independent particles, without local fields or spin–orbit coupling. The free electrons' damping isn't calculated, but taken as 0.1 eV. The transitions between bands are smeared by 0.1 eV, and their lifetimes, which would smooth peaks and dips, are left out.", "A reflectance is a flat surface's at normal incidence, and the colour is that of its mirror reflection in daylight. They and ε are means over polarisations. The film is free-standing and has that mean ε, and the sunlight is AM1.5G. The sphere is far smaller than the wavelength, and a value for a range is a mean over photon energy.", "The lowest plasmon is taken as the first energy at which ε₁ rises through zero with an ε₂ under 2, or under 5 if that zero is sharp. The strongest peak of energy loss can lie far higher. Over 8 eV ε₁ often grazes zero, so the plasmon can be many eV wide, and another zero could have counted. Its energy hasn't been tested against measurement."], "structure": {"cell": {"a": 4.709, "b": 3.173, "c": 6.314, "beta": 109.49}, "sites": [["Mo", "2e", 0.1947, 0.25, 0.4316], ["Mo", "2e", 0.1947, 0.25, 0.9174], ["P", "2e", 0.6106, 0.25, 0.7779]], "relaxed_in": "r²SCAN", "starting_structure": "a calculated one from the Open Quantum Materials Database"}, "values": {"unscreened_plasma_energy_of_free_electrons_eV": 3.87, "least_unscreened_plasma_energy_over_polarisations_eV": 2.67, "polarisation_of_plasmon_and_onset": "in the direction in which the crystal conducts best", "lowest_plasmon_eV": 23.0, "interband_onset_eV": null, "reflectance_percent": {"450 nm": 57, "550 nm": 58, "633 nm": 59, "650 nm": 59}, "permittivity_at_633_nm": {"ε1": 9.4, "ε2": 34}, "interband_ε2": {"0.5 eV": 51, "0.75 eV": 32, "1 eV": 25, "1.25 eV": 28, "1.5 eV": 31, "2 eV": 33, "3 eV": 24, "5 eV": 12}, "colour_CIELAB": {"L*": 81, "a*": 0, "b*": 1, "C*": 1}, "sunlight_absorbed_by_an_opaque_piece_percent": 42, "daylight_through_a_10_nm_film_percent": 13, "width_of_hyperbolic_range_eV": 0.0, "absorption_of_a_small_sphere_in_water_um2_per_um3": {"400 to 700 nm": 8.8, "700 to 1350 nm": 3.3}, "mean_interband_ε2_from_800_to_2500_nm": 31}, "ground_state": {"method": "r²SCAN", "program": "dft", "energy_above_hull_meV_per_atom": 12, "magnetic_order": "none"}, "notes_on_the_results": {"notes": ["The free electrons' plasma energy is 3.87 eV (4.9 along b, 3.7 at 7° from a and 2.7 nearly perpendicular to the ab plane). The plasmon is given for light polarised in the direction in which the crystal conducts best. That polarisation's ε₁ first rises through zero at 1.00 eV, but with an ε₂ of 23 that is too damped to count as a plasmon. The lowest zero that is sharp, or has little loss, is the plasmon at 23.00 eV.", "Up to 8 eV, the mean ε₂ of the transitions between bands has a local peak of 36 at 1.8 eV. For light polarised in the direction in which the crystal conducts best, the ε₂ of the transitions between bands is already over 1 at 0.3 eV, the lowest energy that is looked at, so no onset is given. A clear window, in which it stays under 1 just above the plasmon, is looked for only where the plasmon lies under 5 eV.", "The absorption of a small sphere of it in water has no strong, clear peak between 0.5 and 5 eV, but rises to 43 μm² per μm³ by 5 eV. The sphere's plasmon needs ε₁ near −3.5 and a small ε₂.", "From 2.75 eV to 3.50 eV, ε₁ is negative for one polarisation and positive for another, and that is the widest of several such stretches. But to count as hyperbolic it has to be larger in size than ε₂ in both, and no such range is 0.05 eV wide. Within that stretch it comes nearest at 2.94 eV, where ε is −4.6 + 30i at 4° from c and 3.5 + 24i nearly perpendicular to the bc plane."]}, "run_times": {"this_property": ["r²SCAN single point with independent-particle optics (6 atoms, 630 k-points, 315-point k-mesh for the optics, 83 bands, k·p interpolation between the k-points): 65 s on 4 vCPUs (AMD EPYC)."]}}